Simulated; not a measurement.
{"formula": "AgBiPdSe3", "space_group": "P2_12_12_1", "property": "band gap", "method": {"name": "HSE06, without phonons or spin–orbit coupling, but for the values that name the coupling", "program": "dft", "known_error": "In our tests on nine compounds of Pd, Pt or Ir without moments, none an oxide, fluoride or chloride, HSE06 missed the measured gap by 0.3 eV on average, either way."}, "notes": ["HSE06's band edges were sought on its k-mesh, at points where the ground state's bands lie at or near their edges, and where its own levels pointed to a narrower gap. So a place that symmetry doesn't fix is usually taken from those bands, and is only rough.", "The change that spin–orbit coupling makes to the gap is from HSE06 made self-consistent with it.", "Coordinates of k are in the reciprocal axes of the conventional cell."], "caution": "The crystal's structure or ground state is in some doubt; see the notes after the results.", "structure": {"cell": {"a": 4.619, "b": 8.409, "c": 14.531}, "sites": [["Ag", "4a", 0.0409, 0.1836, 0.4483], ["Bi", "4a", 0.1005, 0.1765, 0.126], ["Pd", "4a", 0.0147, 0.595, 0.7432], ["Se", "4a", 0.187, 0.0982, 0.9165], ["Se", "4a", 0.2558, 0.3386, 0.7114], ["Se", "4a", 0.1799, 0.5606, 0.9012]], "relaxed_in": "r²SCAN+rVV10", "starting_structure": "a calculated one from the Open Quantum Materials Database"}, "values": {"band_gap_eV": 1.04, "gap_type": "indirect", "valence_top_at": "zone-boundary point k = (0.5, 0.5, 0)", "conduction_bottom_at": "near k = (0.36, 0, 0)", "least_direct_gap_eV": 1.15, "least_direct_gap_at": "near k = (0.36, 0, 0)", "band_gap_with_spin_orbit_eV": 0.89, "least_direct_gap_with_spin_orbit_eV": 0.99}, "ground_state": {"method": "r²SCAN+rVV10", "program": "dft", "energy_above_hull_meV_per_atom": 31, "band_gap_eV": 0.67, "band_gap_with_spin_orbit_eV": 0.56, "magnetic_order": "none"}, "notes_on_the_results": {"notes": ["The coupling changes the ground state's gap by at most a third, and on average narrows its direct gaps by under a third of the least one, so the bands are taken not to be inverted by it.", "The remaining notes are on the crystal's structure and ground state.", "The crystal's relaxation moved far from the starting structure.", "The ground state's band edges weren't searched for again with spin–orbit coupling, so its gap with that may be too wide."]}, "run_times": {"this_property": ["HSE06 single point with band energies, 2 runs (24 atoms, bands at 13 k-points): 78 s (18 k-points) and 2.4 min (30 k-points) on 32 vCPUs (Intel Xeon).", "HSE06 single point with band energies (24 atoms, 6 k-points, bands at 13 k-points): 58 s on 16 vCPUs (AMD EPYC).", "HSE06 single point, 2 runs (24 atoms): 43 s (18 k-points) and 84 s (30 k-points) on 32 vCPUs (Intel Xeon).", "HSE06 single point (24 atoms, 6 k-points): 54 s on 16 vCPUs (Intel Xeon).", "HSE06+SOC single point with band energies (24 atoms, 18 k-points, bands at 4 k-points): 14 min on 32 vCPUs (Intel Xeon).", "Together these used 11 vCPU-hours."]}}